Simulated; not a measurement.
{"formula": "NaAuSn", "space_group": "Pnma", "property": "relaxed structure and formation energy", "method": {"name": "r²SCAN", "program": "dft", "known_error": "On alloys and other crystals with few anions or none in our tests, it missed measured formation enthalpies by 0.05 eV per atom and volumes by 1.5% on average. Its competing phases and elements may have used one too. Put on one zero, their energies agreed within 0.13 meV per atom in nine of ten, but about one magnetic run in fifty ended in another state."}, "notes": ["A learned potential took the relaxation's first steps, and DFT finished it. No distortion of lower symmetry was looked for, except any that an order of spins or orbitals brings, so the crystal may be unstable against one.", "The values with spin–orbit coupling rest on a further run, with no atom moved. All the others leave it out.", "The hull is built from a list of measured and predicted phases of these elements, in the same method. Most of those were relaxed by a learned potential and then loosely by DFT, which in a few left the potential's cell as it was.", "In our tests the cohesive energies of 22 transition metals missed by 0.4 eV per atom on average, and a compound carries its elements' errors in proportion.", "The states at the Fermi level are averaged over about 0.1 eV.", "The formation energy is relative to bcc Na, fcc Au and grey Sn.", "r²SCAN puts grey tin, the reference for Sn, about 0.1 eV per atom too far below white tin, the metal (against the real difference in Mehl et al., arXiv:2010.07168). So a metal's formation energy can be about 0.1 eV too high for each Sn atom, as our fit to measured intermetallics also finds, with a wide scatter. That changes its energy above the hull only where elemental Sn is a competing phase."], "structure": {"cell": {"a": 7.513, "b": 4.601, "c": 8.099}, "sites": [["Na", "4c", 0.0155, 0.25, 0.1741], ["Au", "4c", 0.2939, 0.25, 0.8779], ["Sn", "4c", 0.1627, 0.25, 0.5639]], "relaxed_in": "r²SCAN", "before_relaxation": {"source": "a measured one from the Crystallography Open Database", "space_group": "Pnma", "cell": {"a": 7.476, "b": 4.53, "c": 8.088}, "sites": [["Na", "4c", 0.011, 0.25, 0.164], ["Au", "4c", 0.2933, 0.25, 0.8697], ["Sn", "4c", 0.158, 0.25, 0.5597]]}}, "values": {"formation_energy_eV_per_atom": -0.387, "energy_above_hull_meV_per_atom": 0, "cohesive_energy_eV_per_atom": 2.97, "band_gap_eV": 0.0, "states_at_fermi_level_per_eV_per_atom": 0.23, "unenhanced_sommerfeld_coefficient_mJ_per_K2_per_mol_of_atoms": 0.54, "density_g_per_cm3": 8.03, "volume_Å3_per_atom": 23.33, "magnetic_order": "none", "formation_energy_with_spin_orbit_eV_per_atom": -0.393, "band_gap_with_spin_orbit_eV": 0.0, "states_at_fermi_level_with_spin_orbit_per_eV_per_atom": 0.24, "dimensions_of_bonding": 3, "is_polar": false, "nearest_neighbours_Å": {"Au–Sn": 2.73, "Na–Au": 3.17}, "neighbours": {"Na": "5 Au (2 at 3.17, 1 at 3.18 and 2 at 3.30 Å), 6 Sn at 3.28 to 3.45 Å and 2 Na at 3.65 Å", "Au": "4 Sn (1 at 2.73, 2 at 2.77 and 1 at 2.81 Å) and 5 Na (2 at 3.17, 1 at 3.18 and 2 at 3.30 Å)", "Sn": "4 Au (1 at 2.73, 2 at 2.77 and 1 at 2.81 Å) and 6 Na at 3.28 to 3.45 Å"}, "shortest_distances_of_other_pairs_Å": {"Sn–Sn": 3.51}, "lowest_mixture_of_other_formulas": [{"formula": "Na3Au2Sn4", "space_group": "C2/m", "share_of_atoms": 0.75, "formation_energy_eV_per_atom": -0.34, "structure_is_from": "Alexandria"}, {"formula": "NaAu2", "space_group": "Fd-3m", "share_of_atoms": 0.25, "formation_energy_eV_per_atom": -0.386, "structure_is_from": "the Materials Project"}], "energy_above_that_mixture_meV_per_atom": -36}, "measured": ["Measured at an unlisted temperature: a = 7.476 Å, b = 4.530 Å and c = 8.088 Å (Wrobel and Schuster, Zeitschrift für anorganische und allgemeine Chemie, 1977; COD 1510245). The relaxed volume is 2.2% larger. In the measured cell, the relaxed fractional coordinates put every atom within 0.09 Å of its measured place. One Na atom's 2 nearest Na in the measured crystal lie at a mean of 3.49 Å, and in the relaxed one the same atoms lie at a mean of 3.65 Å. Either the calculation or the measurement may be at fault, since published coordinates are often much less sure than the cell.", "Measured: volume 22.83 Å³/atom (diffraction)."], "notes_on_the_results": {"notes": ["Learned potentials relaxed some other structures of this formula and put them higher, and DFT didn't calculate them, so one may still be lower. The nearest are in space groups Imm2 and P6_3/mmc, and are estimated to lie about 15 and 40 meV per atom higher.", "The relaxed crystal is itself among the listed phases, one from the Materials Project, and the Materials Project or the COD lists a sample in its space group.", "No lower state came from starting with parallel spins."]}, "run_times": {"relaxation_and_ground_state": ["r²SCAN single point, 4 runs (12 atoms): from 16 s (128 k-points, light settings) to 24 s (128 k-points, spin-polarised, light settings) on 4 vCPUs (AMD EPYC), summing to 78 s.", "r²SCAN single point (12 atoms, 320 k-points): 12 s on 16 vCPUs (AMD EPYC).", "r²SCAN relaxation, 2 runs (12 atoms): 18 s (320 k-points, 4 steps) and 19 s (144 k-points, 6 steps) on 16 vCPUs (AMD EPYC).", "r²SCAN single point with band energies (12 atoms, 168 k-points, bands at 160 k-points): 13 s on 16 vCPUs (AMD EPYC).", "r²SCAN single point with density of states (12 atoms, 72 k-points, 576-point k-mesh for the density of states): 15 s on 16 vCPUs (AMD EPYC).", "r²SCAN+SOC single point with density of states (12 atoms, 72 k-points, 576-point k-mesh for the density of states): 37 s on 16 vCPUs (AMD EPYC).", "Together these used 36 vCPU-minutes."]}}